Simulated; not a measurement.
{"formula": "C7H5N3OS", "space_group": "P2_1/c", "property": "effective masses", "method": {"name": "r²SCAN+rVV10 without spin–orbit coupling or phonons, as the bare bands' conductivity masses, averaged over each edge's carriers at 300 K", "program": "The DFT code and BoltzTraP2 26.3.1"}, "notes": ["A carrier's mass is the harmonic mean over directions.", "The distance to the next band is the least at one k-point, among the states within 0.1 eV of the edge.", "A density-of-states mass gives the effective density of states at 300 K, and can lie under the conductivity mass where a band isn't parabolic.", "Coordinates of k are in the reciprocal axes of the conventional cell.", "The remaining notes are on the crystal's structure and ground state.", "In a crystal of molecules, the gap in r²SCAN+rVV10 was typically 35 to 45% narrower than by G₀W₀ in our tests."], "values": {"electron_mass_mₑ": 4.5, "electron_masses_by_direction_mₑ": {"at 4° from a": 2.2, "at 4° from the normal to the ab plane": 8.3, "along b": 11}, "electron_density_of_states_mass_mₑ": 5.5, "effective_density_of_conduction_states_at_300_K_per_cm3": 3.3e+20, "conduction_bottom_at": "near k = (0.04, 0, 0.24)", "distance_to_the_next_conduction_band_eV": 0.0, "hole_mass_mₑ": 5.3, "hole_masses_by_direction_mₑ": {"at 10° from [10−1]": 3.2, "at 20° from [101]": 6.2, "along b": 10}, "hole_density_of_states_mass_mₑ": 4.5, "effective_density_of_valence_states_at_300_K_per_cm3": 2.4e+20, "valence_top_at": "Γ", "distance_to_the_next_valence_band_eV": 0.0}, "structure": {"cell": {"a": 4.982, "b": 18.016, "c": 8.401, "beta": 100.81}, "sites": [["C", "4e", 0.0157, 0.1592, 0.1159], ["C", "4e", 0.2021, 0.5782, 0.8587], ["C", "4e", 0.2899, 0.1602, 0.9412], ["C", "4e", 0.3566, 0.5273, 0.7906], ["C", "4e", 0.3791, 0.6764, 0.7381], ["C", "4e", 0.4602, 0.1291, 0.8368], ["C", "4e", 0.4719, 0.0529, 0.8096], ["H", "4e", 0.0255, 0.7224, 0.8972], ["H", "4e", 0.0636, 0.5604, 0.9368], ["H", "4e", 0.3394, 0.0314, 0.3141], ["H", "4e", 0.348, 0.0144, 0.8637], ["H", "4e", 0.3812, 0.736, 0.7189], ["O", "4e", 0.1587, 0.1139, 0.0299], ["N", "4e", 0.067, 0.2284, 0.0706], ["N", "4e", 0.2128, 0.6514, 0.8329], ["N", "4e", 0.2384, 0.2295, 0.9619], ["S", "4e", 0.1707, 0.6287, 0.255]], "relaxed_in": "r²SCAN+rVV10", "starting_structure": "a measured one from the Crystallography Open Database"}, "ground_state": {"method": "r²SCAN+rVV10", "program": "dft", "energy_above_hull_meV_per_atom": 277, "magnetic_order": "none"}, "notes_on_the_results": {"notes": ["The remaining notes are on the crystal's structure and ground state.", "Its volume ends 6% smaller than in the measured structure from which it began. The calculation leaves out thermal and zero-point expansion."], "on_the_method": {"known_error": "We have no test on crystals of molecules or on bands as narrow as its electrons' and holes', whose masses depend strongly on the functional, and whose real carriers often hop as small polarons."}}, "run_times": {"this_property": ["r²SCAN+rVV10 single point with band energies, 6 runs (68 atoms, 18 k-points): from 12 s (bands at 1 k-point) to 96 s (bands at 320 k-points) on 16 vCPUs (AMD EPYC), summing to 5.1 min.", "BoltzTraP2, band interpolation and Boltzmann transport (68 atoms, 12 bands, 299 irreducible k-points): 4 s on 4 vCPUs (AMD EPYC).", "Together these used 82 vCPU-minutes."]}}